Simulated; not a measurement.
{"formula": "Ti(HPO4)2·H2O", "space_group": "P2_1/c", "property": "refractive index and optical absorption", "method": {"name": "r²SCAN+rVV10 by independent particles, moved to HSE06's gap, without excitons, local fields, phonons or spin–orbit coupling", "program": "dft", "known_error": "In our tests on 54 crystals with direct gaps over 1.2 eV, it missed the refractive index measured below the gap by 3% on average, while Abbe numbers were about a quarter too high, and absorption near the edge was often only half the measured."}, "notes": ["Local fields would lower the index and the absorption most for light polarised perpendicular to its layers. In our tests on four layered semiconductors, that index less the one within the layers was 0.2 to 0.6 too high, so a large birefringence may be half the real one, and a small one many times too small or of the wrong sign.", "The onsets share the error of HSE06's gap. In our tests on 35 oxides of early transition metals to which it gave over 4 eV, HSE06's gap was always wider than the measured one, mostly an edge of absorption, by 1.0 eV on average.", "The remaining notes are on the crystal's structure and ground state.", "In a wide-gap oxide of Ti, V, Nb, Ta, Mo or W, the gap in r²SCAN+rVV10 is typically 0 to 15% below the measured edge of absorption, by our tests."], "values": {"refractive_index_at_long_wavelengths": 1.74, "electronic_permittivity": 3.03, "refractive_index_at_589_nm": 1.77, "refractive_index_at_589_nm_by_polarisation": {"perpendicular to the ab plane": 1.74, "along a": 1.79, "along b": 1.8}, "birefringence_at_long_wavelengths": 0.05, "birefringence_at_589_nm": 0.057, "abbe_number": 30, "onset_of_direct_absorption_at_1_per_μm_eV": 4.97, "onset_above_band_gap_eV": 0.04, "onset_of_direct_absorption_at_10_per_μm_eV": 5.09, "direct_absorption_at_589_nm_per_μm": 0, "efficiency_of_an_ideal_solar_cell_0.5_μm_thick_by_direct_absorption_percent": 0.0}, "structure": {"cell": {"a": 8.559, "b": 4.951, "c": 15.854, "beta": 110.56}, "sites": [["Ti", "4e", 0.2414, 0.2541, 0.4889], ["H", "4e", 0.1564, 0.0685, 0.737], ["H", "4e", 0.1986, 0.6028, 0.7528], ["H", "4e", 0.3082, 0.7174, 0.3311], ["H", "4e", 0.4218, 0.7378, 0.2283], ["P", "4e", 0.0011, 0.754, 0.3891], ["P", "4e", 0.4698, 0.7411, 0.102], ["O", "4e", 0.0548, 0.0392, 0.9088], ["O", "4e", 0.0944, 0.2403, 0.7155], ["O", "4e", 0.1184, 0.1547, 0.5646], ["O", "4e", 0.1524, 0.5583, 0.9128], ["O", "4e", 0.2615, 0.7285, 0.2658], ["O", "4e", 0.3198, 0.5742, 0.5598], ["O", "4e", 0.375, 0.1555, 0.9144], ["O", "4e", 0.4294, 0.0484, 0.5675], ["O", "4e", 0.4826, 0.2535, 0.7938]], "relaxed_in": "r²SCAN+rVV10", "starting_structure": "a measured one from the Crystallography Open Database"}, "ground_state": {"method": "r²SCAN+rVV10", "program": "dft", "energy_above_hull_meV_per_atom": 0, "magnetic_order": "none"}, "notes_on_the_results": {"notes": ["Every transition is moved up by 1.36 eV, which makes the least direct gap 4.97 eV, as in HSE06. The band gap in HSE06 is 4.94 eV, and without phonons nothing is absorbed between the two.", "The transition across r²SCAN+rVV10's least direct gap, at Γ, is weak: its Kane energy 2|p|²/m is 0.10 eV, as a mean over polarisations. Several states lie at each end, and the Kane energy is summed over those at one end. The first transition at that point whose mean Kane energy is 1 eV or more lies 0.35 eV higher.", "The polarisations' onsets lie close together: their spread, from where one reaches 1 per μm to where all do, is 0.05 eV.", "Up to 12 eV, the mean ε₂, smoothed by 0.1 eV, has peaks of 4.7 at 5.5 eV, 2.3 at 7.9 eV, 2.5 at 9.2 eV and 1.3 at 10.2 eV."]}, "run_times": {"this_property": ["HSE06 single point with band energies (64 atoms, 8 k-points, bands at 4 k-points): 39 s on 16 vCPUs (AMD EPYC).", "r²SCAN+rVV10 single point with independent-particle optics (64 atoms, 30 k-points, 333 bands, k·p interpolation between the k-points): 70 s on 16 vCPUs (AMD EPYC).", "r²SCAN+rVV10 single point with independent-particle optics (64 atoms, 30 k-points, 1 k-point for the optics, 116 empty bands): 28 s on 16 vCPUs (AMD EPYC).", "Together these used 37 vCPU-minutes."]}}